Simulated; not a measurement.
{"formula": "InV4Te8", "space_group": "F-43m", "property": "plasma frequency and Fermi velocity", "method": {"name": "r²SCAN+rVV10", "program": "The DFT code and BoltzTraP2 26.3.1", "known_error": "In our tests on 28 metals, its plasma frequencies missed the measured ones by 13% in the median and were mostly too high, most of all in the magnets Fe and FeSn, at 1.7 and 2.6 times the measured."}, "notes": ["BoltzTraP2 interpolated the bands from 489 irreducible k-points. The sums over the Fermi surface are at 300 K, without spin–orbit coupling, averaged over magnetic domains. The plasma frequency is Drude's, unscreened. All electrons are taken to have one mean free path λ, which isn't calculated. Correlations that make electrons heavier are left out.", "These are the figures of the magnetic order that is given, and can change much with that order.", "The remaining notes are on the crystal's structure and ground state.", "r²SCAN+rVV10 can give a metal moments that are too large, or that the real one lacks, and can choose the wrong order."], "caution": "Some of these results are doubtful; see the notes after them.", "values": {"plasma_frequency_eV": 0.14, "rms_fermi_velocity_1e5_m_per_s": 1.22, "resistivity_times_mean_free_path_1e-16_ohm_m2": null, "spin_polarisation_of_current_percent": -90}, "structure": {"cell": {"a": 11.246}, "sites": [["In", "4a", 0, 0, 0], ["V", "16e", 0.3916, 0.3916, 0.3916], ["Te", "16e", 0.1408, 0.1408, 0.1408], ["Te", "16e", 0.6284, 0.6284, 0.6284]], "relaxed_in": "r²SCAN+rVV10", "starting_structure": "a calculated one from the Alexandria database"}, "ground_state": {"method": "r²SCAN+rVV10", "program": "dft", "energy_above_hull_meV_per_atom": 30, "magnetic_order": "ferromagnetic"}, "notes_on_the_results": {"notes": ["The resistivity times λ is 5400 × 10⁻¹⁶ Ω m² in all directions. A product of over 999 isn't given as a value, since it is only rough, and the k-mesh's noise can make it far too low.", "The mean plasma frequency is 0.03 eV for the majority spin and 0.14 eV for the minority spin, which add in squares. In these sums the two spins have 0.01 and 0.00 states per eV and atom. With one relaxation time, the current's spin polarisation is 90%, in favour of the minority spin.", "A plasma frequency under 0.2 eV may be mostly the k-mesh's noise.", "In this method it has few carriers, whose number rests on a slight overlap of the bands, so these figures are only rough.", "The remaining notes are on the crystal's structure and ground state.", "A distortion to a lower symmetry strains the crystal by up to 0.8% and shifts atoms by up to 0.06 Å, which is averaged out in the structure that is given.", "The ground state's bands, in r²SCAN+rVV10, touch or overlap only slightly, and that functional can close a real gap.", "Spin–orbit coupling takes the ground state's density of states at the Fermi level from 0.07 to 0.17 per eV per atom."]}, "run_times": {"this_property": ["r²SCAN+rVV10 single point with band energies, 7 runs (13 atoms, 7×7×7 k-mesh, spin-polarised): from 51 s (bands at 189 k-points) to 4.0 min (bands at 489 k-points) on 16 vCPUs, summing to 16 min.", "BoltzTraP2, band interpolation and Boltzmann transport, 4 runs (13 atoms, 8 bands): from 3 s (32 irreducible k-points) to 4 s (489 irreducible k-points) on 4 vCPUs (AMD EPYC), summing to 14 s.", "Together these used 4.2 vCPU-hours."]}}